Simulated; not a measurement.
{"formula": "Rh2Sn3S3", "space_group": "R-3", "property": "band gap", "method": {"name": "HSE06, without phonons or spin–orbit coupling, but for the values that name the coupling", "program": "dft", "known_error": "In our tests on 13 compounds of Ru, Rh or Os without moments, to which it gave under 2.3 eV, HSE06's gap was always wider than the measured one, by 0.35 eV on average."}, "notes": ["HSE06's band edges were sought on its k-mesh, at points where the ground state's bands lie at or near their edges, and where its own levels pointed to a narrower gap. So a place that symmetry doesn't fix is usually taken from those bands, and is only rough.", "The change that spin–orbit coupling makes to the gap is from HSE06 made self-consistent with it.", "Coordinates of k are in the reciprocal axes of the conventional cell."], "structure": {"cell": {"a": 12.364, "c": 15.125}, "sites": [["Rh", "6c", 0, 0, 0.2427], ["Rh", "18f", -0.0005, 0.4973, 0.2414], ["Sn", "18f", 0.0157, 0.1774, 0.3394], ["Sn", "18f", 0.0579, 0.6011, 0.6027], ["S", "18f", 0.0191, 0.1824, 0.8337], ["S", "18f", 0.0509, 0.5998, 0.0995]], "relaxed_in": "r²SCAN", "starting_structure": "a calculated one from the Alexandria database"}, "values": {"band_gap_eV": 1.0, "gap_type": "indirect", "valence_top_at": "Γ", "conduction_bottom_at": "near k = (0.21, 0.15, 0.14)", "least_direct_gap_eV": 1.08, "least_direct_gap_at": "Γ", "band_gap_with_spin_orbit_eV": 1.01, "least_direct_gap_with_spin_orbit_eV": 1.09}, "ground_state": {"method": "r²SCAN", "program": "dft", "energy_above_hull_meV_per_atom": 0, "band_gap_eV": 0.67, "band_gap_with_spin_orbit_eV": 0.68, "magnetic_order": "none"}, "notes_on_the_results": {"notes": ["At their nearest, the two edges' k-points lie 0.19 Å⁻¹ apart."]}, "run_times": {"this_property": ["HSE06 single point with band energies (32 atoms, 3×3×3 k-mesh, bands at 4 k-points): 43 s on 32 vCPUs (AMD EPYC).", "HSE06 single point with band energies (32 atoms, 2×2×2 k-mesh, bands at 1 k-point): 27 s on 16 vCPUs (AMD EPYC).", "HSE06 single point (32 atoms, 3×3×3 k-mesh): 78 s on 32 vCPUs (AMD EPYC).", "HSE06+SOC single point with band energies (32 atoms, 2×2×2 k-mesh, bands at 1 k-point): 2.1 min on 32 vCPUs (AMD EPYC).", "Together these used 2.3 vCPU-hours."]}}